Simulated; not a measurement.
{"formula": "La2WO6", "space_group": "Pmn2_1", "property": "pair of antisites", "of": {"defect": "La and W on each other's sites", "charge": 0}, "method": {"name": "r²SCAN supercell, relaxed in a fixed cell", "program": "dft", "known_error": "It wasn't checked against measurement; in our tests larger cells changed it by up to 0.52 eV, and may change it by more where the two atoms aren't neighbours or leave their sites."}, "notes": ["Two nearby atoms of unlike elements, from among La and W, were exchanged in a supercell of 108 atoms that repeats every 10.5 Å, and all atoms were relaxed in the fixed cell.", "Only the neutral defect was calculated, though in a crystal with a gap a charged one may cost less.", "An element's sites are numbered in the order in which the structure lists them.", "The values leave out spin–orbit coupling.", "The remaining notes are on the crystal's structure and ground state.", "A real form can lie above another if it is made at high pressure or temperature. DFT can also misrank two forms, as r²SCAN puts rutile above anatase, and hcp Co above bcc.", "In a wide-gap oxide of Ti, V, Nb, Ta, Mo or W, the gap in r²SCAN is typically 0 to 15% below the measured edge of absorption, by our tests."], "values": {"energy_to_exchange_two_nearby_atoms_eV": 2.96}, "structure": {"cell": {"a": 16.578, "b": 8.89, "c": 5.529}, "sites": [["La", "2a", 0, 0.0371, 0], ["La", "2a", 0, 0.7106, 0.4158], ["La", "4b", 0.1598, 0.0059, 0.5065], ["La", "4b", 0.1811, 0.3411, 0.0371], ["W", "2a", 0, 0.2492, 0.5205], ["W", "4b", 0.1682, 0.7299, 0.989], ["O", "2a", 0, 0.0077, 0.5414], ["O", "2a", 0, 0.4482, 0.5373], ["O", "4b", 0.0794, 0.2117, 0.2743], ["O", "4b", 0.0837, 0.2139, 0.7565], ["O", "4b", 0.0957, 0.874, 0.17], ["O", "4b", 0.0996, 0.7709, 0.7283], ["O", "4b", 0.1108, 0.5828, 0.1494], ["O", "4b", 0.2296, 0.572, 0.8593], ["O", "4b", 0.2416, 0.798, 0.231], ["O", "4b", 0.2449, 0.8608, 0.7701]], "relaxed_in": "r²SCAN", "starting_structure": "a measured one from the Crystallography Open Database"}, "ground_state": {"method": "r²SCAN", "program": "dft", "energy_above_hull_meV_per_atom": 7, "magnetic_order": "none"}, "notes_on_the_results": {"notes": ["The cheapest pair is La2–W1 (4.14 Å), whose exchange takes 2.96 eV.", "The mean distance to the atoms that were nearest to each site goes from 2.52 to 2.35 Å with W on La2's site (7 O, which end at 1.76 to 3.40 Å) and from 1.90 to 2.36 Å with La on W1's site (5 O). Those atoms are each site's nearest before the swap, and needn't be so afterwards. The distances that shorten by 0.4 Å or more, to under 3.6 Å, are 1 O–W from 2.43 to 1.76 Å, 2 O–W from 2.54 to 1.87 Å, 1 O–W from 2.73 to 1.97 Å, 2 La–W from 3.76 to 3.34 Å, 2 La–O from 3.25 to 2.76 Å, 1 O–O from 3.17 to 2.61 Å and 6 more, which may include new bonds. In all, 1 W, 1 La and 3 O move by 0.6 to 1.3 Å.", "The crystal's gap in r²SCAN is 3.31 eV, and the swap leaves no level deep in it, and no free electrons or holes. Its empty levels lie down to about 0.1 eV under the conduction band, and its filled levels lie up to about 0.3 eV above the valence band.", "A learned potential (PET-OMat) finds the crystal itself ready to distort, which may be its own error, so DFT started from the undistorted crystal. Other minima weren't looked for, and one may be lower. Also relaxed: La4–W2 (3.47 Å), 0.21 eV higher; La1–W1 (3.25 Å), 0.49 eV higher; La3–W1 (3.42 Å), 0.73 eV higher; La1–W1 (3.44 Å), 0.82 eV higher; La3–W2 (3.63 Å), 1.45 eV higher; La3–W2 (3.77 Å), 1.46 eV higher; La2–W2 (3.66 Å), 1.72 eV higher; La1–W2 (3.90 Å), 2.11 eV higher; La4–W1 (4.10 Å), 2.32 eV higher; La4–W2 (3.59 Å), 2.33 eV higher; La3–W2 (3.70 Å), 2.41 eV higher; La4–W1 (4.22 Å), 2.65 eV higher; and 1 more.", "The remaining notes are on the crystal's structure and ground state.", "The crystal lies 7 meV per atom above another structure of this formula, one from the Materials Project in space group P2_12_12_1."]}, "run_times": {"this_property": ["The learned potential PET-OMat, relaxations of a supercell with an antisite pair (108 atoms, 14 defect positions): 1.9 min on 16 vCPUs (Intel Xeon).", "r²SCAN relaxation in a fixed cell, 15 runs (108 atoms, 4 k-points): from 47 s (7 steps) to 2.8 min (17 steps) on 16 vCPUs (AMD EPYC), summing to 29 min.", "r²SCAN single point, 30 runs: from 27 s (54 atoms, 32 k-points) to 1.7 min (108 atoms, 16 k-points) on 16 vCPUs, summing to 27 min.", "Together these used 15 vCPU-hours.", "Its runs, timed or not, include those on the perfect crystal."]}}